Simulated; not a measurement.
{"formula": "MgTeO4", "space_group": "P2/c", "property": "refractive index and optical absorption", "method": {"name": "r²SCAN by independent particles, moved to HSE06's gap, without excitons, local fields, phonons or spin–orbit coupling", "program": "dft", "known_error": "In our tests on 54 crystals with direct gaps over 1.2 eV, it missed the refractive index measured below the gap by 3% on average, while Abbe numbers were about a quarter too high, and absorption near the edge was often only half the measured."}, "notes": ["If p, d or f levels of Te form a band edge, spin–orbit coupling mixes them, which can brighten a weak or forbidden transition, though not one that parity forbids, and can shrink the spread between polarisations.", "The onsets share the error of HSE06's gap. In our tests on 150 semiconductors to which it gave 1 to 4 eV, HSE06 missed the measured gap by 0.3 eV on average, and was up to about 1 eV too narrow in ionic ones.", "The remaining notes are on the crystal's structure and ground state.", "The gap in r²SCAN is typically 20 to 30% too narrow, by our tests."], "values": {"refractive_index_at_long_wavelengths": 1.88, "electronic_permittivity": 3.53, "refractive_index_at_589_nm": 1.91, "refractive_index_at_589_nm_by_polarisation": {"at 17° from a": 1.87, "along b": 1.92, "at 20° from c": 1.95}, "birefringence_at_long_wavelengths": 0.071, "birefringence_at_589_nm": 0.075, "abbe_number": 34, "onset_of_direct_absorption_at_1_per_μm_eV": 3.81, "onset_above_band_gap_eV": 0.2, "onset_of_direct_absorption_at_10_per_μm_eV": 4.72, "direct_absorption_at_589_nm_per_μm": 0, "efficiency_of_an_ideal_solar_cell_0.5_μm_thick_by_direct_absorption_percent": 0.3}, "structure": {"cell": {"a": 4.689, "b": 5.599, "c": 5.038, "beta": 93.11}, "sites": [["Mg", "2e", 0, 0.1526, 0.25], ["Te", "2f", 0.5, 0.6662, 0.25], ["O", "4g", 0.24, 0.1229, 0.5949], ["O", "4g", 0.2818, 0.395, 0.0665]], "relaxed_in": "r²SCAN", "starting_structure": "a calculated one from the Materials Project"}, "ground_state": {"method": "r²SCAN", "program": "dft", "energy_above_hull_meV_per_atom": 0, "magnetic_order": "none"}, "notes_on_the_results": {"notes": ["Every transition is moved up by 1.11 eV, which makes the least direct gap 3.73 eV, as in HSE06. The band gap in HSE06 is 3.62 eV, and without phonons nothing is absorbed between the two.", "The transition across r²SCAN's least direct gap, at Γ, is weak: its Kane energy 2|p|²/m is 0.89 eV, as a mean over polarisations. The first transition at that point whose mean Kane energy is 1 eV or more lies 0.46 eV higher.", "Some polarisation reaches 1 per μm at 3.73 eV, and at 4.45 eV all of them do, a spread of 0.72 eV.", "Up to 11 eV, the mean ε₂, smoothed, has a peak of 1.8 at 5.8 eV."]}, "run_times": {"this_property": ["HSE06 single point with band energies (12 atoms, 72 k-points, bands at 1 k-point): 48 s on 16 vCPUs (AMD EPYC).", "r²SCAN single point with independent-particle optics, 2 runs (12 atoms, 120 k-points): 19 s (1 k-point for the optics, 19 empty bands) and 3.9 min (32 empty bands) on 4 vCPUs (AMD EPYC).", "Together these used 30 vCPU-minutes."]}}